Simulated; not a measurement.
{"formula": "GdGa2", "space_group": "P6/mmm", "property": "Mössbauer parameters", "of": {"nucleus": "155Gd"}, "method": {"name": "r²SCAN", "program": "dft", "known_error": "In our tests its isomer shifts missed 17 measured ones by 0.02 mm/s on average, of a range of 0.7."}, "notes": ["The parameters are for atoms at rest. Velocities are for the γ ray of 86.5 keV. The coupling is eQVzz, for the ground level's tabulated quadrupole moment Q of +1270 mb (Stone, IAEA, INDC(NDS)-0833, 2021).", "The isomer shift is against a source in SmPd₃, from the density at the nucleus by a straight line that is fitted to the measured shifts of 17 sites. Thirteen of those sites are in closely related silicides, and none is in an oxide. In our tests on three metals, Vzz was 0.4 to 1.6 times the measured one.", "Spin–orbit coupling is left out, which can move the gradients at and beside Gd. In our tests it moved some heavy elements' by next to nothing, and Bi's in Bi₂Se₃ by over half.", "The gradients are those of the magnetic state, whose order, uneven filling of the orbitals or slight distortion can give a site a gradient or an asymmetry that the structure's symmetry forbids.", "The remaining notes are on the crystal's structure and ground state.", "r²SCAN can choose the wrong magnetic order in a metal."], "caution": "The crystal's structure or ground state is in some doubt; see the notes after the results.", "values": {"sites": {"Gd": {"isomer_shift_mm_per_s": 0.59, "quadrupole_coupling_mm_per_s": 1.47, "Vzz_1e21_V_per_m2": 3.33, "asymmetry": 0.16, "Vzz_axis": "along c"}}}, "structure": {"cell": {"a": 4.197, "c": 4.183}, "sites": [["Gd", "1a", 0, 0, 0], ["Ga", "2d", "1/3", "2/3", 0.5]], "relaxed_in": "r²SCAN", "starting_structure": "a measured one from the Crystallography Open Database"}, "ground_state": {"method": "r²SCAN", "program": "dft", "energy_above_hull_meV_per_atom": 0, "magnetic_order": "antiferromagnetic"}, "notes_on_the_results": {"notes": ["No hyperfine field is given, since in our tests at Eu and Gd its contact part was 3 to 8 times the whole measured field.", "The remaining notes are on the crystal's structure and ground state.", "Learned potentials relaxed some other structures of this formula and put them higher, and DFT didn't calculate them, so one may still be lower."]}, "run_times": {"this_property": ["r²SCAN single point with electric field gradients, 2 runs (6 atoms, spin-polarised): 22 s (1,452 k-points) and 38 s (3,168 k-points) on 16 vCPUs (AMD EPYC)."]}}